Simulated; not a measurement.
{"formula": "BaS3", "space_group": "P-42_1m", "property": "point defect", "of": {"defect": "N on S's site", "site": ["S", "4e", 0.1797, 0.6797, 0.4775]}, "method": {"name": "HSE06 supercell at one k-point, with the atoms held where r²SCAN+rVV10 left them after a search in PBEsol, and corrected for its size", "program": "VASP 6.6.1, with our DFT code for the band gap and the permittivities, and pydefect 0.10.1 for the correction", "known_error": "Only two deep acceptors' levels were checked, which were 0.06 and 0.13 eV deeper than measured."}, "notes": ["Only the nearest neighbours are listed, so longer bonds may be left out.", "The remaining notes are on the crystal's structure and ground state.", "The gap in r²SCAN+rVV10 is typically 20 to 30% too narrow, by our tests."], "caution": "Some of these results are doubtful; see the notes after them.", "structure": {"cell": {"a": 6.874, "c": 4.16}, "sites": [["Ba", "2a", 0, 0, 0], ["S", "2c", 0, 0.5, 0.2069], ["S", "4e", 0.1797, 0.6797, 0.4775]], "relaxed_in": "r²SCAN+rVV10", "starting_structure": "a calculated one from the Materials Project"}, "values": {"host_band_gap_eV": 2.47, "stable_charges": [1, 0, -1], "transition_levels": [{"charges": "+1/0", "above_valence_band_eV": 0.49, "below_conduction_band_eV": 1.98}, {"charges": "0/-1", "above_valence_band_eV": 1.81, "below_conduction_band_eV": 0.66}]}, "ground_state": {"method": "r²SCAN+rVV10", "program": "our DFT code", "energy_above_hull_meV_per_atom": 0, "magnetic_order": "none"}, "notes_on_the_results": {"notes": ["Charges from +1 to −1 were calculated, in a supercell of 48 atoms whose images lie 9.7 Å apart. There, at one mean-value k-point, away from Γ, VASP relaxed ten defect structures with PBEsol, and then, with r²SCAN+rVV10, the best at each charge that the defect held. A relaxation stops, often at its first step in the second functional, once it is predicted to gain under 4 meV more in the first or 8 meV in the second, and that gain is counted. One that runs out of steps may have up to 50 meV left. The size correction (after Kumagai and Oba) uses a static permittivity of 10.1 to 11.8 by axis. Of two sites it is on the one that is lowest at a charge of −1, by 0.09 eV in PBEsol. Its other charges were started only there, and on another site its levels may differ.", "VASP then ran HSE06 on three of the defect's structures and on the perfect cell, with the atoms held. Those are the states that were stable in r²SCAN or might become so, and the hybrid hasn't tested any other charge. The valence-band top is the perfect cell's highest level, moved by r²SCAN's step from its k-point to the true top, and the gap of 2.5 eV is HSE06's by our DFT code.", "As the Fermi level rises through the gap, the defect's charge goes from +1 to 0, then −1. (+1/0) lies 0.49 eV above the valence-band top and 1.98 eV below the conduction-band bottom. (0/−1) lies 1.81 eV above the valence-band top and 0.66 eV below the conduction-band bottom.", "Counting from the valence-band top, the study from r²SCAN+rVV10's energies, in the same gap, has (+1/0) at 0.49 eV; (0/−1) at 1.74 eV.", "At a charge of −1, it has 1 S at 1.60 Å, where S had 1 S at 2.08 Å. At a charge of 0, with one unpaired electron and 65% of the atoms' spin on one N, it has 1 S at 1.55 Å, where S had 1 S at 2.08 Å. At a charge of +1, it has 1 S at 1.50 Å, where S had 1 S at 2.08 Å, and lies 0.7 Å off the site.", "At a charge of +1, HSE06 leaves a force of 1.3 eV/Å, net of any in the perfect cell, on an atom, so that state might gain up to some tenths of an eV by relaxing.", "HSE06 often makes so wide a gap too narrow, by a few tenths of an eV or, in the widest, by over 2 eV, so levels may lie further from one edge or both than is given, and one just inside the true gap may be missed.", "The remaining notes are on the crystal's structure and ground state.", "Learned potentials relaxed some other structures of this formula and put them higher, and DFT didn't calculate them, so one may still be lower."]}, "run_times": {"this_property": ["Our DFT code, r²SCAN single point, 2 runs (8 atoms): 5 s (48 k-points) and 9 s (192 k-points) on 4 vCPUs (AMD EPYC).", "Our DFT code, r²SCAN single point with band energies, 4 runs (8 atoms): from 6 s (48 k-points, bands at 5 k-points) to 11 s (48 k-points, bands at 54 k-points) on 4 vCPUs (AMD EPYC), summing to 32 s.", "Our DFT code, HSE06 single point with band energies (8 atoms, 54 k-points, bands at 1 k-point): 25 s on 16 vCPUs (AMD EPYC).", "Our DFT code, r²SCAN DFPT Γ-point phonons, permittivity and Born charges with their ground state (8 atoms, 72 k-points, further k-points of its own for the field's response): 16 s on 16 vCPUs (AMD EPYC).", "pydefect, finite-size charge corrections, 11 runs: 2 to 6 s each on 4 vCPUs (AMD EPYC), summing to 31 s.", "Its runs, timed or not, include those on the perfect crystal, and the semilocal search for the defect's structures."]}}